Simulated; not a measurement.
{"formula": "CsUO3", "space_group": "Pm-3m", "property": "magnetic ordering temperature, exchange couplings and magnons", "method": {"name": "r²SCAN+U (U = 1 eV on uranium) fit to collinear orders' energies, with a classical Monte Carlo", "program": "The DFT code and UppASD 6.0.2", "known_error": "Our tests had too few crystals with such spins to give its error."}, "notes": ["The couplings are from the energies of collinear orders, with the relaxed crystal held. 14 runs were made, in cells of up to 20 atoms. The k-meshes have 30 to 64 points.", "The Curie–Weiss temperature is much rougher than an ordering temperature, and can have the wrong sign where couplings compete.", "With the same couplings, quantum spins S would have mean-field and Curie–Weiss temperatures (S + 1)/S times as large as these classical ones.", "With a U the couplings and magnons may still be too strong. Classical spins order too low, which can hide that in the temperature.", "The remaining notes are on the crystal's structure and ground state.", "The ground state's moments on uranium are the spins alone, without the orbital moments that spin–orbit coupling brings. The real moments on uranium, and their order, may be quite different, or they may vanish.", "In our tests on UO₂, CeO₂ and CeF₃, the gap in r²SCAN+U was about 1 to 3 eV too narrow (against the measured gaps in Chen and Kaltsoyannis, J. Phys. Chem. C 126, 11426, 2022; Lukens et al., Chemical Science, 2023; and Itoh et al., Journal of Luminescence, 2009).", "With spin–orbit coupling a gap in r²SCAN+U is usually too narrow, so it needn't be nearer the real one than the gap without.", "r²SCAN+U can choose the wrong magnetic order, or give one to a crystal that really has none."], "caution": "Some of these results are doubtful; see the notes after them.", "structure": {"cell": {"a": 4.39}, "sites": [["Cs", "1a", 0, 0, 0], ["U", "1b", 0.5, 0.5, 0.5], ["O", "3c", 0, 0.5, 0.5]], "relaxed_in": "r²SCAN+U (U = 1 eV on uranium)", "starting_structure": "a calculated one from the Materials Project"}, "values": {"neel_temperature_K": null}, "ground_state": {"method": "r²SCAN+U", "program": "dft", "energy_above_hull_meV_per_atom": 0, "magnetic_order": "antiferromagnetic"}, "notes_on_the_results": {"notes": ["Because of the f moments of U, none of the figures below is given as a value.", "They are fitted to E = −Σ J e·e over pairs of unit vectors, so a positive J favours parallel spins. There are 4 couplings, out to 8.8 Å, which take in those of longer bonds. The fit misses the energies by 0.00 meV per spin, where those energies span 16 meV per spin. The spins are U 1.0 μB, by the orders' net moments. Spin–orbit coupling is left out, and the functional describes the f moments of U badly, so what follows may be far from the truth.", "The chief couplings in meV, each with the first atom's number of such neighbours and how their spins lie: U–U −2.59 (6 at 4.39 Å, opposed), 0.00 (12 at 6.21 Å, parallel), −0.01 (8 at 7.60 Å, opposed), −0.01 (6 at 8.78 Å, parallel).", "All of one atom's couplings add up to: U +15.6 meV. In such a sum each counts as positive where it favours this order. In the model, parallel spins lie 16 meV per spin above this order, with the structure held.", "In the model this order is stable against every small turn, so no spiral, canting or other order lies lower.", "In a classical Monte Carlo (UppASD) it orders at 44 K, against 60 K in mean field. The Curie–Weiss temperature is −61 K for these classical spins.", "Magnons, by UppASD's linear spin-wave theory without anisotropy: their band is 31 meV wide, and long waves travel at 12 km/s."]}, "run_times": {"this_property": ["r²SCAN+U single point, 14 runs (spin-polarised): from 16 s (10 atoms, 64 k-points) to 1.9 min (20 atoms, 36 k-points) on 4 vCPUs (Intel Xeon), summing to 10 min.", "UppASD, classical Heisenberg Monte Carlo temperature scan with the model's ground state and spin waves (2 spins and 32 couplings per cell, supercells of some thousands of spins): 17 s on 16 vCPUs (Intel Xeon).", "Together these used 47 vCPU-minutes."]}}